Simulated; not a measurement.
{"film": "amorphous In–Ga–Zn oxide (In:Ga:Zn = 1:1:4)", "defect": "an oxygen vacancy", "method": "Plane-wave PAW DFT in VASP 6.6.1, with the potentials In_d, Ga_d_GW, Zn, O and H, at 450 eV, in a periodic amorphous cell of about 72 metal atoms, made self-consistent at the one k-point (¼, ¼, ¼). Each run begins with a rough one in PBEsol, which in a charged cell gives a BRMIX warning, as it starts from neutral atoms. Every run is a single point at a structure that r²SCAN relaxed in our DFT code, in a cell that a learned potential had quenched. A defect's structure is a minimum from a search about one site. It needn't be the lowest there, nor its charge the stable one. The cell has one defect for about 100 O, and a uniform background cancels any charge. Its O are matched to the perfect film's by the least movement, which also names any vacant site, and a distance from the defect is from the nearest of that site and its H. r²SCAN and LAK are meta-GGAs, and HSE06 is a screened hybrid. A hyperfine coupling, as ESR or ENDOR sees it, is between the cell's one unpaired electron and a nucleus, with the atoms at rest, scalar relativity and no spin–orbit coupling. It has an isotropic (Fermi contact) part and a dipolar one, and its principal values include both. The core's polarisation is included for O, and left out for the metals. The nuclear g-factors are 5.586 for ¹H, −0.758 for ¹⁷O, 1.231 for ¹¹⁵In, 1.344 for ⁶⁹Ga and 0.350 for ⁶⁷Zn, from PySCF's table. An atom's spin is that within its own sphere, so the atoms' spins add up to less than one, and H's small sphere holds only about 37% of a neutral H atom's. The spread is the share of the atoms over which the spin lies, by the participation ratio of their spins' sizes. The pattern's standard deviation is that in field of all the ESR lines together, resolved splittings included, from the couplings of all the cell's In, Ga and H, taken as those isotopes, over all directions, at a g of 2 and in a much greater field. It isn't one line's width, and where one nucleus gives most of it, ESR may see separate lines. In, Ga and Zn count as bonded to O within 2.65, 2.35 and 2.5 Å, and to H within 2.45, 2.2 and 2.25, and H to O within 1.3. Sites with no such form, which can be most of them, give no value. Two sites that lead to one form count once, and a quantity is over those that have it in all its methods.", "film's_making": "The film is modelled by 6 cubic, periodic and stoichiometric cells of 156 atoms, with no surface and no hydrogen of their own. A learned potential cooled each from a melt, at 10 K/ps from 1,900 to 700 K, at no pressure. 2 more of this film's cells were dropped for beginning to crystallise. r²SCAN relaxed the cells to zero pressure, though a cube keeps a shear stress of about 1 GPa, and aged them: it put a vacancy (neutral, and +2) or a proton at each O, or a hydride beside each metal atom, relaxed, undid that and relaxed again, and kept any form that was over 0.04 eV lower with no O–O or metal–metal bond. A wider search can still find lower ones. A sputtered or ALD film isn't made so, and its structure may differ.", "known_errors": "Such a form is almost never the stable one, and many sites have none. Of about 2,100, 99% lay over the mean of the two neighbouring charges in HSE06, and a neutral H atom by 1.7 to 3.2 eV. In eight small radicals in r²SCAN, each element's largest principal values were on average within 3% of those of PySCF with all electrons. In another, whose spin lies in a p orbital of O, r²SCAN's isotropic part there was 50% too large, and HSE06's 4%. At a Zn with spin in its d shell, the core's term that is left out can exceed the isotropic coupling. In six defects' cells in r²SCAN, four k-points moved the largest isotropic coupling by at most 3%, though in three the gap closed, so a larger cell, which wasn't tried, might not hold the electron so. LAK's and HSE06's values are at r²SCAN's structure, and would differ at their own. No second code has repeated a film.", "lab_check": "Against the largest principal values at ten nuclei, of interstitial Zn in ZnSe, H in CaF₂, muonium in MgO and the radicals ZnH, GaO and InO, HSE06's median miss was 5%, with eight within 30%, which passes our bars of 15% and three quarters. r²SCAN's was 5%, and LAK's 6%. But the only Ga and In among them, in GaO and InO, were 46 and 68% too small in HSE06, 30 and 44% in r²SCAN, and 10 and 12% in LAK. We found no measured coupling of a vacancy, or in a film.", "summary_of": "Hyperfine couplings", "density_g/cm³": 5.7, "cells": 6, "the standard deviation of the whole ESR pattern at charge +1, in mT": {"values": 22, "how_many_of_those_are_of_a_form_that": {"is shallow in r²SCAN, and may ionise in a larger cell": 10, "lies over another that a wider search found at its site": 3}, "mean": {"r²SCAN": 71.5, "LAK": 71.1, "HSE06": 76.5}, "standard_deviation": {"r²SCAN": 91.0, "LAK": 94.3, "HSE06": 104.5}, "least": {"r²SCAN": 3.4, "LAK": 2.6, "HSE06": 3.5}, "most": {"r²SCAN": 402.8, "LAK": 412.3, "HSE06": 461.4}}, "⁶⁷Zn's isotropic coupling at the metal with the most spin at charge +1, in MHz": {"values": 10, "how_many_of_those_are_of_a_form_that": {"lies over another that a wider search found at its site": 2, "is shallow in r²SCAN, and may ionise in a larger cell": 6}, "mean": {"r²SCAN": 288, "LAK": 294, "HSE06": 302}, "standard_deviation": {"r²SCAN": 65, "LAK": 76, "HSE06": 67}, "least": {"r²SCAN": 220, "LAK": 219, "HSE06": 231}, "most": {"r²SCAN": 396, "LAK": 441, "HSE06": 426}}, "⁶⁹Ga's isotropic coupling at the metal with the most spin at charge +1, in MHz": {"values": 9, "how_many_of_those_are_of_a_form_that": {"is shallow in r²SCAN, and may ionise in a larger cell": 3}, "mean": {"r²SCAN": 1619, "LAK": 1713, "HSE06": 1704}, "standard_deviation": {"r²SCAN": 420, "LAK": 470, "HSE06": 443}, "least": {"r²SCAN": 949, "LAK": 970, "HSE06": 997}, "most": {"r²SCAN": 2328, "LAK": 2506, "HSE06": 2468}}}